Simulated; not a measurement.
{"formula": "Ca3WO6", "space_group": "P2_1/c", "property": "surface energy and band edges", "of": {"face": "(0 0 1)", "terminations": ["O, with Ca at 0.15 Å beneath it as cut", "O, with O at 0.17 Å and CaW at 0.58 Å beneath it as cut"]}, "method": {"name": "r²SCAN on a slab, with HSE06 for the band edges that are marked so", "program": "dft", "known_error": "In our tests on ten faces, ionisation energies were on average 0.4 eV off in HSE06 and 0.8 in r²SCAN, and up to 1.1 and 1.7 too low (MgO), and seven faces' affinities 0.3 and 0.4 eV off on average, and up to 0.9 and 1.2; the surface energy is untested."}, "notes": ["The band edges are the crystal's own, and leave out the face's states in the gap, which either side may hold.", "The cut breaks 18.7 Ca–O (2.32 to 2.75 Å) and 3.1 W–O (1.93 Å) bonds per nm², besides 3.1 Ca–O (2.98 Å) contacts, for the two new faces together.", "The slab's two sides differ, so its energy and stress are their means, and any pair of numbers is in the order of the terminations.", "The slab is bare and stoichiometric. A learned potential (PET-OMat) chose its cut and starting positions, from which r²SCAN relaxed it, with its middle held. A reconstruction may have been missed.", "The values leave out spin–orbit coupling.", "The remaining notes are on the crystal's structure and ground state.", "A real form can lie above another if it is made at high pressure or temperature. DFT can also misrank two forms, as r²SCAN puts rutile above anatase, and hcp Co above bcc.", "In a wide-gap oxide of Ti, V, Nb, Ta, Mo or W, the gap in r²SCAN is typically 0 to 15% below the measured edge of absorption, by our tests."], "caution": "The crystal's structure or ground state is in some doubt; see the notes after the results.", "structure": {"cell": {"a": 5.527, "b": 5.814, "c": 9.692, "beta": 124.47}, "sites": [["Ca", "2a", 0, 0, 0], ["Ca", "4e", 0.2265, 0.0585, 0.7431], ["W", "2d", 0.5, 0, 0.5], ["O", "4e", 0.1658, 0.1754, 0.4497], ["O", "4e", 0.2609, 0.7251, 0.4279], ["O", "4e", 0.3911, 0.0546, 0.2753]], "relaxed_in": "r²SCAN", "starting_structure": "a measured one from the Crystallography Open Database", "slab": {"atoms": 60, "thickness_A": 24.0, "surface_cell": {"a": 5.53, "b": 5.81, "gamma": 90.0}}}, "values": {"mean_surface_energy_J_per_m2": 1.13, "ionisation_energy_eV": [5.33, 6.29], "electron_affinity_eV": [1.69, 2.66], "ionisation_energy_hse06_eV": [6.07, 7.02], "electron_affinity_hse06_eV": [1.37, 2.32], "filled_surface_states_above_valence_top_eV": 0.61, "mean_tensile_surface_stress_averaged_over_directions_N_per_m": 0.3, "outer_atoms_move_out_from_slab_middle_A": [{"O": -0.06}, {"O": 0.15}]}, "ground_state": {"method": "r²SCAN", "program": "dft", "energy_above_hull_meV_per_atom": 8, "magnetic_order": "none"}, "notes_on_the_results": {"notes": ["The remaining notes are on the crystal's structure and ground state.", "The crystal lies 8 meV per atom above another structure of this formula, one from the Materials Project in space group R-3."]}, "run_times": {"this_property": ["The learned potential PET-OMat, first guess at the structure, which DFT may not use (20 atoms): 11 s on 4 vCPUs (Intel Xeon).", "The learned potential PET-OMat, screening and relaxations of candidate slabs, 3 runs (at most 128 atoms): from 2.0 min (1 face) to 12 min (14 faces) on 16 vCPUs (AMD EPYC), summing to 17 min.", "r²SCAN relaxation in a fixed cell, 6 runs (9 k-points, cell with vacuum): from 88 s (40 atoms, 6 steps) to 5.8 min (60 atoms, 10 steps) on 16 vCPUs (AMD EPYC), summing to 21 min.", "r²SCAN single point, 8 runs (cell with vacuum): from 17 s (40 atoms, 9 k-points) to 65 s (60 atoms, 16 k-points) on 16 vCPUs (AMD EPYC), summing to 5.4 min.", "r²SCAN single point, 5 runs: from 15 s (20 atoms, 60 k-points) to 61 s (40 atoms, 6 k-points, cell with vacuum) on 4 vCPUs (AMD EPYC), summing to 2.8 min.", "r²SCAN single point with band energies, 3 runs (60 atoms, cell with vacuum): from 2.6 min (12 k-points, bands at 22 k-points) to 3.4 min (12 k-points, bands at 29 k-points) on 16 vCPUs (AMD EPYC), summing to 8.9 min.", "r²SCAN single point with band energies, 2 runs (20 atoms, bands at 1 k-point): 11 s (24 k-points) and 13 s (36 k-points) on 4 vCPUs (AMD EPYC).", "HSE06 single point with band energies (20 atoms, 24 k-points, bands at 3 k-points): 49 s on 16 vCPUs (AMD EPYC).", "HSE06 single point, 3 runs (40 atoms, cell with vacuum): from 6.0 min to 7.7 min (both of those: 6 k-points) on 16 vCPUs (AMD EPYC), summing to 21 min.", "Together these used 20 vCPU-hours.", "These runs were for 3 cuts of its faces together."]}}